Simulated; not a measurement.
{"formula": "CuSnO(AsO4)", "space_group": "C2/c", "property": "relaxed structure and formation energy", "method": {"name": "r²SCAN", "program": "dft", "known_error": "On oxides and halides in our tests, it missed measured formation enthalpies by 0.07 eV per atom and volumes by 1% on average. Its competing phases and elements may have used one too. Put on one zero, their energies agreed within 0.13 meV per atom in nine of ten, but about one magnetic run in fifty ended in another state."}, "notes": ["The values with spin–orbit coupling rest on a further run, with no atom moved. All the others leave it out.", "The hull is built from a list of measured and predicted phases of these elements, in the same method. Most of those were relaxed by a learned potential and then loosely by DFT, which in a few left the potential's cell as it was.", "In our tests the cohesive energies of 22 transition metals missed by 0.4 eV per atom on average, and a compound carries its elements' errors in proportion.", "A label such as O1 counts that element's sites, in the structure's order.", "Our list of phases has no other structure of this formula, so none was compared.", "r²SCAN binds monovalent Cu in oxides too weakly against divalent Cu and the metal, by about 0.1 eV for each Cu atom in our test against measurement. So it makes Cu₂O unstable against CuO and Cu, though the real one is stable.", "r²SCAN puts Cu's and Ag's filled d levels too high, so such a compound's gap is typically 0.8 to 1.5 eV too narrow, and can close."], "values": {"formation_energy_eV_per_atom": -1.293, "energy_above_hull_meV_per_atom": 92, "cohesive_energy_eV_per_atom": 4.32, "band_gap_eV": 0.0, "states_at_fermi_level_per_eV_per_atom": null, "unenhanced_sommerfeld_coefficient_mJ_per_K2_per_mol_of_atoms": null, "density_g_per_cm3": 5.3, "volume_Å3_per_atom": 13.21, "magnetic_order": "none", "formation_energy_with_spin_orbit_eV_per_atom": -1.29, "band_gap_with_spin_orbit_eV": 0.0, "states_at_fermi_level_with_spin_orbit_per_eV_per_atom": null, "dimensions_of_bonding": 3, "is_polar": false, "nearest_neighbours_Å": {"As–O": 1.69, "Cu–O": 1.91, "Sn–O": 2.0}, "neighbours": {"Cu": "5 O (1 at 1.91, 2 at 2.11 and 2 at 2.42 Å)", "Sn": "6 O (2 at 2.00, 2 at 2.09 and 2 at 2.10 Å) [SnO₆ octahedron, angles 84 to 96°]", "As": "4 O (2 at 1.69 and 2 at 1.71 Å) [AsO₄ tetrahedron, angles 93 to 114°]", "O1": "1 Cu at 1.91 Å and 2 Sn at 2.00 Å", "O2": "1 As at 1.69 Å, 1 Sn at 2.10 Å (As–O–Sn 136°) and 1 Cu at 2.42 Å", "O3": "1 As at 1.71 Å, 1 Sn at 2.09 Å and 1 Cu at 2.11 Å"}, "shortest_distances_of_other_pairs_Å": {"Cu–Sn": 3.17, "Sn–Sn": 3.79, "Cu–Cu": 3.95}, "lowest_mixture_of_other_formulas": [{"formula": "Cu3(AsO4)2", "space_group": "P-1", "share_of_atoms": 0.406, "formation_energy_eV_per_atom": -1.077, "structure_is_from": "the Materials Project"}, {"formula": "SnO2", "space_group": "P4_2/mnm", "share_of_atoms": 0.375, "formation_energy_eV_per_atom": -1.869, "structure_is_from": "the Materials Project"}, {"formula": "CuAs2O4", "space_group": "P4_2/mbc", "share_of_atoms": 0.219, "formation_energy_eV_per_atom": -1.13, "structure_is_from": "the Materials Project"}], "energy_above_that_mixture_meV_per_atom": 92}, "structure": {"cell": {"a": 7.63, "b": 8.387, "c": 7.572, "beta": 119.25}, "sites": [["Cu", "4e", 0, 0.3036, 0.25], ["Sn", "4a", 0, 0, 0], ["As", "4e", 0, 0.6468, 0.25], ["O", "4e", 0, 0.0764, 0.25], ["O", "8f", 0.0074, 0.2438, 0.5658], ["O", "8f", 0.1866, 0.4927, 0.85]], "relaxed_in": "r²SCAN", "before_relaxation": {"source": "a calculated one from the Alexandria database", "space_group": "C2/c", "cell": {"a": 7.79, "b": 8.483, "c": 7.711, "beta": 119.49}, "sites": [["Cu", "4e", 0, 0.3041, 0.25], ["Sn", "4a", 0, 0, 0], ["As", "4e", 0, 0.6452, 0.25], ["O", "4e", 0, 0.079, 0.25], ["O", "8f", 0.0009, 0.246, 0.5599], ["O", "8f", 0.1855, 0.4991, 0.8451]]}}, "notes_on_the_results": {"notes": ["DFT reaches this structure both by itself and after a learned potential has taken the relaxation's first steps. No distortion of lower symmetry was looked for, except any that an order of spins or orbitals brings, so the crystal may be unstable against one.", "Through its 5 O, Cu shares edges with 2 Sn and 1 As, and corners with 2 Sn and 2 As. Through its 6 O, Sn shares edges with 2 Cu, and corners with 2 Cu, 2 Sn (Sn–O–Sn 143°) and 4 As. Through its 4 O, As shares an edge with 1 Cu, and corners with 2 Cu and 4 Sn.", "The formation energy is relative to fcc Cu, grey Sn, black As (not its usual form) and O₂ molecules.", "No lower state came from starting with parallel or opposed spins.", "It has no gap, as the valence and conduction bands overlap, by at least 0.05 eV.", "With spin–orbit coupling it has no gap, as the valence and conduction bands overlap by at least 0.04 eV. Without it there is none, as they overlap by at least 0.05 eV. The two overlaps come from different k-points, so a change in them needn't all be the coupling's.", "No value is given for the states at the Fermi level or the Sommerfeld coefficient, since the states vary too steeply with energy there for an average to describe them."]}, "run_times": {"relaxation_and_ground_state": ["The learned potential PET-MAD, first guess at the structure, which DFT may not use (16 atoms): 12 s on 4 vCPUs (Intel Xeon).", "r²SCAN single point, 4 runs (16 atoms): from 14 s (144 k-points, light settings) to 19 s (45 k-points, spin-polarised) on 4 vCPUs (AMD EPYC), summing to 67 s.", "r²SCAN single point, 9 runs: from 9 s (16 atoms, 180 k-points, light settings) to 26 s (32 atoms, 90 k-points, spin-polarised, light settings) on 16 vCPUs (AMD EPYC), summing to 2.4 min.", "r²SCAN relaxation, 3 runs (16 atoms): from 11 s (180 k-points, 2 steps) to 28 s (175 k-points, 9 steps) on 16 vCPUs (AMD EPYC), summing to 52 s.", "r²SCAN single point with band energies, 2 runs (16 atoms, 243 k-points): 10 s (bands at 32 k-points) and 24 s (bands at 340 k-points) on 16 vCPUs (AMD EPYC).", "r²SCAN single point with density of states (16 atoms, 100 k-points, 800-point k-mesh for the density of states): 18 s on 16 vCPUs (AMD EPYC).", "r²SCAN+SOC single point with density of states (16 atoms, 100 k-points, 800-point k-mesh for the density of states): 49 s on 16 vCPUs (AMD EPYC).", "r²SCAN+SOC single point with band energies (16 atoms, 100 k-points, bands at 13 k-points): 20 s on 16 vCPUs (AMD EPYC).", "Together these used 89 vCPU-minutes."]}}